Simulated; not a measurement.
{"formula": "K2Cu(CO3)(PO4)", "space_group": "P-1", "property": "magnetic ground state among collinear orders", "method": {"name": "r²SCAN", "program": "dft", "known_error": "On insulators without a U in our tests, it told rightly whether a magnet has a net moment or is an antiferromagnet in 124 of 135, missed measured ordered moments by 0.4 μB on average, and gave an order to 9 of 22 that really have none. Its competing phases and elements may have used any of our builds. Put on one zero, their energies agreed within 0.13 meV per atom in nine of ten, but about one magnetic run in fifty ended in another state."}, "notes": ["In our tests on oxides and fluorides of Cu or Ag that is beyond divalent, the gap in r²SCAN was typically 45 to 65% narrower than HSE06's, which may itself be too wide."], "values": {"magnetic_order": "none", "kind_of_order_is_decided_in_this_method": true, "net_moment_μB_per_formula_unit": 0.0}, "structure": {"cell": {"a": 5.014, "b": 8.758, "c": 8.286, "alpha": 94.31, "beta": 90.96, "gamma": 92.36}, "sites": [["K", "2i", 0.2365, 0.1992, 0.0206], ["K", "2i", 0.2399, 0.3063, 0.4782], ["Cu", "2i", 0.3071, 0.6406, 0.2106], ["C", "2i", 0.2335, 0.8956, 0.2761], ["P", "2i", 0.2115, 0.5805, 0.7913], ["O", "2i", 0.0509, 0.7825, 0.2651], ["O", "2i", 0.0995, 0.4628, 0.1939], ["O", "2i", 0.1875, 0.0315, 0.295], ["O", "2i", 0.2623, 0.7121, 0.9198], ["O", "2i", 0.2681, 0.6159, 0.6191], ["O", "2i", 0.3631, 0.4359, 0.8351], ["O", "2i", 0.4685, 0.8379, 0.257]], "relaxed_in": "r²SCAN", "starting_structure": "a calculated one from the Alexandria database"}, "ground_state": {"method": "r²SCAN", "program": "dft", "energy_above_hull_meV_per_atom": 40}, "notes_on_the_results": {"notes": ["No lower state came from starting with parallel or opposed spins."]}}